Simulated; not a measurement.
{"subject": "A step of wet etching: the B–F bond of [BF₃–F]⁻, attacked in water by water, with 3 further water molecules", "context": "The molecule can be a dissolved product of etching. The etchant is met in rinses and every aqueous bath. Clusters and etchants are crossed systematically, so this needn't be a workable etch, and one step's rate isn't a film's etch rate.", "cluster_smiles": "F[B-:1](F)(F)[F:2]", "etchant_smiles": "[OH2:3]", "numbered_atoms": "1 is the centre, 2 leaves it, and 3 or an atom like it attacks. Protons on N, O, S and halogens are free to move, so the names are of the starting forms.", "total_charge": -1, "method": {"search": "A learned potential (OrbMol-v2), with a correction for the solvent that we fitted to DFT, searched at random for the complexes, intermediates and saddles, with protons passing directly or by way of the other molecules. It kept only paths on which the named etchant breaks the named bond, though a water may bind the centre too, and which leave the cluster's other bonds whole. So an attack by another of the molecules, on another bond or on a capping group may be faster. Most of that search ran on a quicker network that we taught to copy the potential, which then refined the lowest. All structures are closed shells, so no path by way of radicals, or of the solid's own electrons and holes, was searched.", "structures_and_vibrations": "B3LYP-D4 in PySCF, in a C-PCM continuum of water with SMD's radii (but at least 2 Å for metals), then converged the lowest candidates, followed each saddle downhill to both its ends by relaxations in short steps, and gave the vibrations, by differences of its forces. Its basis is def2-SVP on H to F, and def2-TZVP on heavier atoms without the main groups' f functions, with diffuse functions on N, chalcogens and halogens. Every structure, vibration and energy here is from DFT or beyond. ", "energies": "Final energies are single points by PySCF, in the def2-TZVPD basis with density fitting, in SMD's continuum of water at 25 °C, with SMD18's radii for Br and I and at least 2 Å for each metal. Elements past Kr have def2's scalar-relativistic core potentials, and there is no other relativity, no spin–orbit coupling and no counterpoise correction. The second continuum is C-PCM, with 1.2 times the van der Waals radii (1.32 Å for H, and at least 2.4 Å for metals) and no surface tensions. The values in a vacuum are on the same structures. There most ions with two or more negative charges don't bind their last electrons, which only the basis holds in. CCSD(T) is a composite estimate of its basis limit in a vacuum, with ωB97M-V's solvation energy added: Hartree–Fock in quadruple zeta, MP2's correlation extrapolated from triple and quadruple zeta (both by PySCF), and Psi4's DLPNO-CCSD(T) less its local MP2 in triple zeta, with its normal cut-offs, but for a tight one on pairs and looser ones on triples. The bases are jun-cc-pV(n+d)Z for H, B to F and Al to Cl, cc-pwCVnZ for the d block, and aug-cc-pwCVnZ less its highest diffuse shell for the heavier p block, with core potentials from Cu on. The d block's outer cores and the heavier p block's d shells are correlated, and other cores are frozen. On 14 small reactions of ours, the local approximation was 0.014 eV (0.6% of their mean size) from canonical CCSD(T) on average, and at most 0.04 eV (3%), and bound every complex a little too weakly.", "charges_and_bond_orders": "Charges, Wiberg's bond orders (both in intrinsic atomic orbitals) and frontier levels are ωB97M-V's in SMD. Atoms are numbered by their lines in that point's own structure, and angles are in degrees.", "free_energies": "A free energy adds to each method's energy the zero-point and thermal terms of a rigid rotor and harmonic oscillator, with Grimme's free-rotor entropy for soft modes, at 1 mol/L. Each state is the lowest arrangement that was found for it, with no symmetry number or entropy of conformers, so values are for one bond. Changes of conformer and of hydrogen bonds, the moves of protons away from an intermediate's centre or within the reactants' and products' complexes, and a metal's uptake of water are all taken to be fast.", "barriers_and_rates": "The barrier is the largest rise in free energy along the path, from the separate reactants, their complex, or any intermediate that is reached before that rise's top. B3LYP-D4, with estimated thermal terms, judges which minima off the path are so reached. But where such a minimum seemed deep enough to raise the barrier, and its way in lay within about 30 kJ/mol of that top, ωB97M-V at 25 °C settles it for all methods. Every method's barrier is along the path that is lowest by ωB97M-V, which needn't be its own lowest. Rates are Eyring's, with no tunnelling or recrossing. The continuum is that of pure water at 25 °C at every temperature, which is a rough stand-in for a hot or concentrated bath, and its own entropy is counted in the energy. Bringing molecules together costs a gas's entropy here, so a barrier from the separate reactants probably grows too fast with temperature, by roughly 15 kJ/mol in 100 K, and these rates give no reliable activation energy."}, "known_errors": "These calculations missed their check against measurements, in every method. On 31 measured rates of molecules in water, ωB97M-V's barriers are 13 kJ/mol (17%) off on average, which is over a hundredfold in rate. It orders 49 of 53 clearly different pairs of molecules' rates rightly, but its differences are about as far off as the measured ones are large. Against 19 etch rates of Si, Ge and their compounds, each taken as one site's barrier, it's 27 kJ/mol (30%) off, and orders only 16 of 21 clear pairs rightly, so it doesn't predict selectivities. Its 22 activation energies are 30 kJ/mol (51%) too low on average. No molecule tested an oxidation, fluoride's attack on Si, or any bond of Si or Ge but Si–O, and nothing tested HfO₂, ZrO₂, a low-k film or any III–V compound but AlN. For four reactions of fluoroborates, ωB97M-V's barriers are 16 kJ/mol (17%) off on average. In our own tests, three new searches in place of the one, with an earlier and less thorough way of following them up, moved 102 barriers by 4 kJ/mol (6%) on average, 13 of them by over 10, and by at most 26. Converging and vibrating the structures again in a triple-zeta basis on every atom moved 21 smaller cases' barriers by 1.2 kJ/mol (1.4%) on average, and by at most 4. The forces leave out the grid's response. Adding it, on a finer grid, moved 34 structures' free energies by 0.3 kJ/mol on average (0.4% of a typical barrier), and by at most 3.", "separate_reactants": {"about": "The zero of every level is the cluster alone at 1 mol/L, and the etchant together with its waters at 13.8 mol/L, which is pure water's 55.3 shared among such clusters, each in the continuum.", "cluster": {"centre": "B2", "centre's_charge": 1.15, "centre's_neighbours": [{"atoms": "B2–F5", "group": "F, which leaves", "length_ang": 1.411, "bond_order": 0.71, "charge": -0.54, "hydrogen_bonds_accepted": 0}, {"atoms": "B2–F1", "group": "F", "length_ang": 1.411, "bond_order": 0.71, "charge": -0.54, "hydrogen_bonds_accepted": 0, "angle_from_the_leaving_atom": 109}, {"atoms": "B2–F3", "group": "F", "length_ang": 1.411, "bond_order": 0.71, "charge": -0.54, "hydrogen_bonds_accepted": 0, "angle_from_the_leaving_atom": 109}, {"atoms": "B2–F4", "group": "F", "length_ang": 1.411, "bond_order": 0.71, "charge": -0.54, "hydrogen_bonds_accepted": 0, "angle_from_the_leaving_atom": 109}], "highest_filled_eV": -12.629, "lowest_empty_eV": 0.812}, "etchant_with_its_waters": {"molecules": "4 H₂O", "highest_filled_eV": -11.552}}, "mechanism": "direct: no adduct of the new group was found to lie on the path", "lowest_path_found": [{"point": "the reactants' complex", "molecules": "BF₄⁻ + 4 H₂O", "free_energy_at_25_C_kJ_per_mol": {"ωB97M-V": 18.3, "PBE0-D3(BJ)": 19.1, "r²SCAN-D4": 14.0, "LC-ωPBE-D3(BJ)": 24.8, "CCSD(T)": 20.1, "ωB97M-V in C-PCM": 22.5}, "energy_without_thermal_terms_by_ωB97M-V_kJ_per_mol": -25.5, "centre": "B2", "centre's_charge": 1.13, "centre's_neighbours": [{"atoms": "B2–F5", "group": "F, which leaves", "length_ang": 1.414, "bond_order": 0.7, "charge": -0.51, "hydrogen_bonds_accepted": 1}, {"atoms": "B2–F1", "group": "F", "length_ang": 1.415, "bond_order": 0.7, "charge": -0.51, "hydrogen_bonds_accepted": 1, "angle_from_the_leaving_atom": 109}, {"atoms": "B2–F3", "group": "F", "length_ang": 1.4, "bond_order": 0.74, "charge": -0.52, "hydrogen_bonds_accepted": 0, "angle_from_the_leaving_atom": 110}, {"atoms": "B2–F4", "group": "F", "length_ang": 1.413, "bond_order": 0.71, "charge": -0.51, "hydrogen_bonds_accepted": 1, "angle_from_the_leaving_atom": 109}]}, {"point": "saddle 1", "what": "Between the two ends of its descents, B2–O9 forms and B2–F5 breaks.", "unstable_mode_per_cm": "233i", "that_mode_mostly_changes": ["B2–O9", "B2–F5"], "free_energy_at_25_C_kJ_per_mol": {"ωB97M-V": 132.5, "PBE0-D3(BJ)": 141.5, "r²SCAN-D4": 127.5, "LC-ωPBE-D3(BJ)": 142.5, "CCSD(T)": 136.4, "ωB97M-V in C-PCM": 145.9}, "energy_without_thermal_terms_by_ωB97M-V_kJ_per_mol": 114.0, "centre": "B2", "centre's_charge": 1.14, "centre's_neighbours": [{"atoms": "B2–F5", "group": "F, which leaves", "length_ang": 2.431, "bond_order": 0.12, "charge": -0.65, "hydrogen_bonds_accepted": 3}, {"atoms": "B2–F1", "group": "F", "length_ang": 1.334, "bond_order": 0.85, "charge": -0.45, "hydrogen_bonds_accepted": 0, "angle_from_the_leaving_atom": 88}, {"atoms": "B2–F3", "group": "F", "length_ang": 1.334, "bond_order": 0.85, "charge": -0.45, "hydrogen_bonds_accepted": 0, "angle_from_the_leaving_atom": 88}, {"atoms": "B2–F4", "group": "F", "length_ang": 1.334, "bond_order": 0.85, "charge": -0.45, "hydrogen_bonds_accepted": 0, "angle_from_the_leaving_atom": 88}, {"atoms": "B2–O9", "group": "OH₂", "length_ang": 2.27, "bond_order": 0.18, "charge": -0.72, "hydrogen_bonds_accepted": 0, "angle_from_the_leaving_atom": 178}], "other_imaginary_modes_counted_as_real_per_cm": ["46i"]}, {"point": "the products' complex", "molecules": "BHOF₃⁻ + HF + 3 H₂O", "free_energy_at_25_C_kJ_per_mol": {"ωB97M-V": 41.0, "PBE0-D3(BJ)": 36.6, "r²SCAN-D4": 32.4, "LC-ωPBE-D3(BJ)": 41.2, "CCSD(T)": 46.4, "ωB97M-V in C-PCM": 41.0}, "energy_without_thermal_terms_by_ωB97M-V_kJ_per_mol": 1.0, "centre": "B2", "centre's_charge": 1.08, "centre's_neighbours": [{"atoms": "B2–F5", "group": "FH, which leaves", "length_ang": 3.33, "bond_order": 0, "charge": -0.59, "hydrogen_bonds_accepted": 1}, {"atoms": "B2–F1", "group": "F", "length_ang": 1.412, "bond_order": 0.72, "charge": -0.53, "hydrogen_bonds_accepted": 0}, {"atoms": "B2–F3", "group": "F", "length_ang": 1.434, "bond_order": 0.68, "charge": -0.52, "hydrogen_bonds_accepted": 1}, {"atoms": "B2–F4", "group": "F", "length_ang": 1.407, "bond_order": 0.72, "charge": -0.52, "hydrogen_bonds_accepted": 0}, {"atoms": "B2–O7", "group": "OH", "length_ang": 1.456, "bond_order": 0.75, "charge": -0.74, "hydrogen_bonds_accepted": 1}], "imaginary_modes_counted_as_real_per_cm": ["26i"]}], "barrier": {"at_25_C_kJ_per_mol": {"ωB97M-V": 132.5, "PBE0-D3(BJ)": 141.5, "r²SCAN-D4": 127.5, "LC-ωPBE-D3(BJ)": 142.5, "CCSD(T)": 136.4, "ωB97M-V in C-PCM": 145.9}, "range_over_the_methods_kJ_per_mol": 18.4, "that_range_as_percent_of_ωB97M-V's_barrier": 14, "by_ωB97M-V_it_runs": "from the separate reactants to saddle 1", "its_parts_by_ωB97M-V_kJ_per_mol": {"energy_in_a_vacuum": 129.0, "the_continuum": -15.0, "zero_point_energy": -8.0, "thermal_enthalpy": 10.3, "minus_T_times_entropy": 16.1}, "the_same_rise_by_the_structures'_B3LYP-D4_kJ_per_mol": 137.2}, "rates": [{"celsius": 25, "barrier_by_ωB97M-V_kJ_per_mol": 132.5, "log10_of_the_rate_per_second_in_pure_water": {"ωB97M-V": -10.4, "PBE0-D3(BJ)": -12.0, "r²SCAN-D4": -9.5, "LC-ωPBE-D3(BJ)": -12.2, "CCSD(T)": -11.1, "ωB97M-V in C-PCM": -12.8}}, {"celsius": 80, "barrier_by_ωB97M-V_kJ_per_mol": 137.5, "log10_of_the_rate_per_second_in_pure_water": {"ωB97M-V": -7.5, "PBE0-D3(BJ)": -8.8, "r²SCAN-D4": -6.7, "LC-ωPBE-D3(BJ)": -9.0, "CCSD(T)": -8.0, "ωB97M-V in C-PCM": -9.5}}, {"celsius": 160, "barrier_by_ωB97M-V_kJ_per_mol": 145.0, "log10_of_the_rate_per_second_in_pure_water": {"ωB97M-V": -4.5, "PBE0-D3(BJ)": -5.6, "r²SCAN-D4": -3.9, "LC-ωPBE-D3(BJ)": -5.7, "CCSD(T)": -5.0, "ωB97M-V in C-PCM": -6.1}}], "net_reaction": {"about": "That bond's reaction with the neutral reagent, between separate molecules in the continuum with no explicit water, each at 1 mol/L but for water, which is pure. Against eight measured equilibria, ωB97M-V's net reactions are 28 kJ/mol (109%) too favourable for the four in which HF replaces a borate's OH, and 6 (47%) off on average for the rest. Against the NBS tables (Wagman et al., J. Phys. Chem. Ref. Data 11, Suppl. 2, 1982), ωB97M-V in SMD hydrates a lone HF 14 kJ/mol (43%) too weakly, and a water 4 kJ/mol (16%) too strongly, which by itself makes the side with HF too high.", "smiles": "F[B-](F)(F)F + O >> F + O[B-](F)(F)F", "free_energy_at_25_C_kJ_per_mol": {"ωB97M-V": 49.3, "PBE0-D3(BJ)": 49.4, "r²SCAN-D4": 52.0, "LC-ωPBE-D3(BJ)": 48.9, "CCSD(T)": 50.0, "ωB97M-V in C-PCM": 50.6}, "energy_without_thermal_terms_by_ωB97M-V_kJ_per_mol": 57.1}, "other_saddles_or_held_points": {"about": "These are the structures' own B3LYP-D4 energies, with no thermal terms, above the reactants' complex. None is on the paths above.", "list": [{"between": ["the products' complex", "an intermediate with the bond broken and nothing in its place"], "is_a_saddle": false, "energy_kJ_per_mol": 144.8, "changing_bonds_ang": ["B–O 3.10"]}, {"between": ["the reactants' complex", "an intermediate with the bond broken and nothing in its place"], "is_a_saddle": false, "energy_kJ_per_mol": 145.9, "changing_bonds_ang": ["B–F 3.41"]}]}, "starts_in_the_search": 8890, "series": ["B⁻–F, with OH or F on the centre, in which what changes is the number of F groups on the centre", "[BF₃–F]⁻ with each etchant"], "structures_ang": {"the separate cluster": ["F -1.068 -0.885 -0.259", "B 0.000 0.000 0.000", "F 0.230 0.066 1.390", "F 1.164 -0.465 -0.647", "F -0.326 1.285 -0.484"], "the reactants' complex": ["F 1.790 -0.585 -1.217", "B 1.470 0.665 -1.799", "F 2.484 1.042 -2.687", "F 0.242 0.557 -2.490", "F 1.348 1.636 -0.778", "O -0.894 1.533 1.008", "O -1.924 -0.352 -0.782", "O -0.061 -2.058 0.407", "O 0.046 -0.449 2.674", "H -0.090 1.738 0.497", "H -1.387 0.926 0.406", "H -1.360 -1.051 -0.373", "H -1.379 -0.033 -1.523", "H -0.003 -1.577 1.267", "H 0.655 -1.671 -0.129", "H -0.316 0.322 2.169", "H -0.621 -0.643 3.350"], "saddle 1": ["F 1.529 -0.446 -0.419", "B 0.755 -0.110 0.615", "F 0.523 1.177 0.880", "F 0.114 -1.055 1.303", "F -1.130 -0.050 -0.919", "O -1.035 -2.561 -1.582", "O -2.901 0.842 0.761", "O -0.128 1.726 -2.531", "O 2.528 -0.223 2.027", "H -1.061 -1.600 -1.317", "H -0.352 -2.952 -1.018", "H -2.210 0.505 0.126", "H -2.399 1.306 1.446", "H 0.736 1.955 -2.158", "H -0.499 1.044 -1.906", "H 3.236 0.387 1.764", "H 2.294 0.056 2.927"], "the products' complex": ["F -1.955 0.675 2.441", "B -1.873 0.355 1.069", "F -1.332 1.494 0.386", "F -3.158 0.103 0.553", "F -0.808 -1.694 -1.331", "O 1.268 -0.284 -2.393", "O -1.045 -0.826 0.867", "O 1.480 -0.373 1.727", "O 1.418 1.495 -0.277", "H 0.501 -0.819 -2.087", "H 0.973 0.125 -3.221", "H -0.929 -1.300 -0.353", "H -0.129 -0.721 1.242", "H 1.620 0.305 1.017", "H 2.092 -1.094 1.516", "H 1.404 0.912 -1.074", "H 0.474 1.647 -0.084"]}, "run_times": ["search by a learned potential (OrbMol-v2) plus a model of solvation, 2 runs (12 to 17 atoms): 287 to 1,207 s each on 16 vCPUs (AMD EPYC).", "convergence of saddles, with the descents to their ends, by B3LYP-D4 in C-PCM water, in PySCF, 3 runs (17 atoms): 355 to 1,002 s each on 4 vCPUs (AMD EPYC).", "relaxation of the lowest candidates by B3LYP-D4 in C-PCM water, in PySCF, 7 runs (2 to 17 atoms): 12 to 445 s each on 4 vCPUs (AMD EPYC).", "vibrations by B3LYP-D4 in C-PCM water, in PySCF, 3 runs (17 atoms): 160 to 219 s each on 16 vCPUs (AMD EPYC).", "search by a learned potential (OrbMol-v2) plus a model of solvation, 4 runs (2 to 6 atoms): 10 to 22 s each on 4 vCPUs (AMD EPYC).", "vibrations by B3LYP-D4 in C-PCM water, in PySCF, 5 runs (2 to 12 atoms): 7 to 235 s each on 4 vCPUs (AMD EPYC, Intel Xeon).", "def2-TZVPD single points in PySCF, in four functionals in SMD water, and in ωB97M-V also in C-PCM and a vacuum, 8 runs (2 to 17 atoms): 11 to 320 s each on 4 vCPUs (AMD EPYC)."]}